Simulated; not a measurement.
{"material": "C2/m ZnV₂O₆(10-1) on I4/mmm XeF₂(110)", "family": "junctions of semiconductors and insulators", "design": {"substrate": "XeF2", "film": "ZnV2O6", "fit": 1}, "method": "One abrupt interface between two stoichiometric slabs in vacuum, at 0 K, with the film strained to the substrate. Indices are on the axes of each space group's standard setting. Each crystal was relaxed beforehand in r²SCAN+rVV10 in VASP. The learned potential PET-MAD ranked its faces and endings, and with D3 chose the arrangement, and but for magnetic metals and some other magnets set the film's thinning and inner displacements and each slab's far face, which DFT holds as they are. r²SCAN+rVV10 in our DFT code (PAW, 480 eV, dipole correction) relaxed up to 6 Å on each side of the interface, and the same atoms of each slab alone, for up to three pairs of endings. The values are those of the pair with the highest work of separation less the cost of its two cuts, which is the potential's less what the bare slabs gain in DFT. Band edges are those of the unstrained bulk crystals in HSE06, plus any spin–orbit shift from r²SCAN in VASP, lined up by the atoms' potentials in each slab's middle, and followed to the interface along any field there.", "check_against_measurements": {"summary": "The valence offsets were compared with published measurements on 103 pairs, whatever face was measured, and the conduction offsets on 40, many of them derived from measured gaps. They were 0.91 and 0.93 eV off (root mean square). Half of the valence offsets were within 0.38 eV, but 19 missed by over 1 eV, and the worst by 3.9 eV. Sorted afterwards, those with a face that is said to be made neutral by a partly filled plane, or with a warning of a field, did no better than predicting no change, and those with a gap of over 6 eV were about 1.2 eV off. The work and the dipole are unchecked. About a fifth of the library was added after this comparison: most of its magnets, ordered alloys and semimetals, every crystal of over 24 atoms, and those with Pr, Nd or a noble gas.", "properties": {"valence offset": {"bar": "missed, with a mean error in a change of 0.92 eV, against a bar of 0.35 and 1.76 for predicting no change", "least_change_taken_as_resolved": "0.95 eV"}, "conduction offset": {"bar": "missed, with a mean error in a change of 0.70 eV, against a bar of 0.35 and 1.42 for predicting no change", "least_change_taken_as_resolved": "0.95 eV"}}}, "known_limit": "Our DFT code often warns that a k-mesh, which is shifted off Γ, lacks the crystal's symmetry. For 107 bulk crystals with that warning, the HSE06 gaps were within 0.1 eV of VASP's. Its effect on the slabs is untested.", "warnings": ["Nothing tests how far the two crystals would react in time, or whether this interface could be grown. Other faces, endings or oxygen contents can give very different values."], "caution": "Some of these results are doubtful; see the notes after them.", "substrate": {"formula": "XeF2", "space_group": "I4/mmm", "lattice_lengths_A": [4.113, 4.113, 7.028], "face": "(110)", "cells_in_the_ending": 1, "outer_planes_before_relaxing": "XeF₂, XeF₂ at 2.9 Å", "on_the_relaxed_bare_face": "each element's outermost atom lies at a depth of 0.0 Å for F and 0.0 Å for Xe", "hse06_gap_eV": 3.88, "r2scan_rvv10_gap_without_spin_orbit_coupling_eV": 2.94, "spin_orbit_coupling_included": true, "bare_ionisation_energy_eV": 7.87, "bare_electron_affinity_eV": 3.99}, "film": {"formula": "ZnV2O6", "space_group": "C2/m", "lattice_lengths_A": [9.21, 3.495, 6.505], "face": "(10-1)", "cells_in_the_ending": 1, "outer_planes_before_relaxing": "O, O at 0.4 Å, VO at 0.9 Å, ZnV at 1.3 Å", "on_the_relaxed_bare_face": "each element's outermost atom lies at a depth of 0.0 Å for O, 0.7 Å for V and 1.1 Å for Zn", "note": "The lattice lengths are the unstrained crystal's, and the bare levels the strained film's.", "hse06_gap_eV": 3.58, "r2scan_rvv10_gap_without_spin_orbit_coupling_eV": 2.41, "spin_orbit_coupling_included": true, "bare_ionisation_energy_eV": 8.53, "bare_electron_affinity_eV": 4.94}, "fit": "2 cells of ZnV₂O₆(10-1) on 3 of XeF₂(110), with [010] along [001], in 61.3 Å² and 171 atoms; the film is strained by +0.5% and −2.8% in the plane and +0.7% along its normal", "values": {"valence_offset_eV": 0.03, "conduction_offset_eV": -0.27, "work_of_separation_J_per_m2": 0.28, "shortest_distance_across_A": 2.09, "interface_dipole_eV": 0.69, "alignment": "between types I and II, as the two valence edges are nearly level"}, "standard_errors": {}, "definitions": {"valence_offset_eV": "The film's valence edge less the substrate's.", "conduction_offset_eV": "The film's conduction edge less the substrate's.", "work_of_separation_J_per_m2": "The energy to part the interface into two relaxed slabs, with the film still strained.", "shortest_distance_across_A": "The shortest distance between an atom of the substrate and one of the film.", "interface_dipole_eV": "How far joining raises the film's levels against the substrate's, from where a common vacuum level puts them."}, "search": ["the learned potential PET-MAD, with D3's dispersion, relaxed 32 placings, and has a work of separation of 0.32 J/m² for this one", "XeF₂ ends, before relaxing and in one cell of its face, in XeF₂, XeF₂ at 2.9 Å", "ZnV₂O₆ ends, before relaxing and in one cell of its face, in O, O at 0.4 Å, VO at 0.9 Å, ZnV at 1.3 Å"], "other_endings": [], "bonding": "shortest distance across 2.09 Å (Zn–F, the film's atom first); contacts within 1.17 times their covalent radii and 0.7 Å of both atoms' shortest: Zn–F 1.6 per nm² at 2.09 Å", "structure": {"cell_A": [[-5.414, 4.481, 0.0], [-2.855, -8.962, 0.0], [0.0, 0.0, 51.84]], "symbols": "Xe F F Xe F F Xe F F Xe F F Xe F F Xe F F Xe F F Xe F F Xe F F Xe F F Xe F F Xe F F Xe F F Xe F F Xe F F Xe F F Xe F F Xe F F Xe F F Xe F F Xe F F O O O V Zn V O O O O O O V Zn V O O O O O O V Zn V O O O O O O V Zn V O O O O O O V Zn V O O O O O O V Zn V O O O O O O V Zn V O O O O O O V Zn V O O O O O O V Zn V O O O O O O V Zn V O O O O O O V Zn V O O O O O O V Zn V O O O", "substrate_atoms": 63, "positions_from_the_learned_potential_A": [[-4.57, 0.0, 6.85], [-6.13, 1.3, 6.84], [-3.0, -1.29, 6.81], [-1.86, -2.24, 9.85], [-3.42, -0.95, 9.83], [-5.71, 0.95, 9.84], [-4.56, 0.0, 12.82], [-6.12, 1.29, 12.82], [-3.0, -1.29, 12.82], [-1.85, -2.24, 15.73], [-3.41, -0.95, 15.73], [-5.71, 0.95, 15.73], [-4.56, 0.0, 18.64], [-6.12, 1.29, 18.64], [-3.0, -1.29, 18.64], [-1.84, -2.21, 21.65], [-3.41, -0.92, 21.64], [-5.69, 0.98, 21.66], [-3.73, -4.51, 24.62], [-6.13, 1.3, 24.61], [-2.93, -1.18, 24.61], [-0.0, 0.0, 6.85], [-1.57, 1.3, 6.84], [-3.86, 3.19, 6.81], [-2.71, 2.24, 9.85], [-4.28, 3.54, 9.83], [-1.15, 0.95, 9.84], [-0.0, 0.0, 12.82], [-1.56, 1.29, 12.82], [-6.71, -5.77, 12.82], [-2.71, 2.24, 15.73], [-4.27, 3.53, 15.73], [-1.15, 0.95, 15.73], [-0.0, 0.0, 18.64], [-1.56, 1.29, 18.64], [-3.86, 3.19, 18.64], [-5.57, -6.69, 21.62], [-7.12, -5.41, 21.44], [-4.01, -7.98, 21.87], [-4.55, 0.04, 24.58], [-3.93, -7.66, 26.44], [-4.04, 3.29, 24.31], [-3.71, -4.48, 6.85], [-5.27, -3.19, 6.84], [-2.15, -5.77, 6.81], [-6.42, -2.24, 9.85], [-2.57, -5.43, 9.83], [-4.85, -3.53, 9.84], [-3.71, -4.48, 12.82], [-5.27, -3.19, 12.82], [-2.15, -5.77, 12.82], [-6.42, -2.24, 15.73], [-2.56, -5.43, 15.73], [-4.86, -3.53, 15.73], [-3.71, -4.48, 18.64], [-5.27, -3.19, 18.64], [-2.15, -5.77, 18.64], [-6.42, -2.24, 21.65], [-2.57, -5.42, 21.65], [-4.86, -3.53, 21.67], [-8.12, -4.44, 25.3], [-5.29, -3.21, 24.66], [-2.21, -5.85, 24.64], [-5.5, 1.12, 45.03], [-5.33, -1.51, 44.86], [-4.1, 3.33, 44.46], [-6.75, -0.24, 44.3], [-6.93, -3.64, 43.9], [-4.93, 2.09, 43.78], [-2.26, -6.26, 44.11], [-3.67, 0.83, 43.19], [-6.41, 0.26, 42.77], [-4.87, -6.2, 42.06], [-4.68, 2.35, 41.7], [-3.31, -4.29, 41.17], [-0.71, -1.12, 41.15], [-6.58, 0.05, 40.86], [-7.02, -3.25, 40.64], [-4.41, -0.09, 40.58], [-3.05, -6.72, 40.11], [-2.83, 1.85, 39.73], [-6.82, -0.31, 38.97], [-6.76, -2.95, 38.58], [-5.28, 1.67, 38.11], [-2.8, -6.39, 38.05], [-3.09, 1.49, 37.8], [-6.23, 0.42, 37.56], [-3.74, -7.65, 37.49], [-4.97, -0.79, 37.02], [-2.21, -5.67, 36.63], [-0.64, -1.1, 35.87], [-5.99, 0.74, 35.49], [-4.66, -5.84, 35.01], [-2.03, -2.71, 34.95], [-2.46, -6.02, 34.7], [-2.75, 1.86, 34.46], [-5.68, -1.72, 34.4], [-4.2, 2.9, 33.92], [-4.14, 0.26, 33.54], [-2.72, -6.38, 32.78], [-5.35, -6.78, 32.39], [-6.56, 0.03, 31.92], [-3.93, 3.22, 31.87], [-4.38, -0.08, 31.66], [-2.13, -5.64, 31.35], [-4.93, 2.01, 31.34], [-6.29, -2.39, 30.82], [-3.55, -7.33, 30.38], [-1.77, -2.65, 29.75], [-1.95, -5.42, 29.27], [-0.38, -0.68, 28.45], [-3.35, -4.3, 28.75], [-4.07, -7.78, 28.5], [-4.12, 0.15, 28.25], [-6.78, -3.39, 28.06], [-5.54, 1.35, 27.63], [-5.36, -1.22, 27.48], [-2.8, -1.12, 45.03], [-2.62, -3.75, 44.86], [-1.39, 1.09, 44.46], [-4.04, -2.48, 44.3], [-4.23, -5.88, 43.9], [-2.22, -0.15, 43.78], [-4.96, -4.02, 44.11], [-0.96, -1.41, 43.19], [-3.7, -1.98, 42.77], [-7.58, -3.96, 42.06], [-1.98, 0.11, 41.7], [-6.02, -2.05, 41.17], [-3.42, 1.12, 41.15], [-3.87, -2.19, 40.86], [-4.32, -5.49, 40.64], [-1.7, -2.33, 40.58], [-5.75, -4.48, 40.11], [-5.53, 4.09, 39.73], [-4.12, -2.55, 38.97], [-4.05, -5.19, 38.58], [-2.58, -0.57, 38.11], [-5.5, -4.15, 38.05], [-0.38, -0.75, 37.8], [-3.52, -1.82, 37.56], [-6.45, -5.41, 37.49], [-2.27, -3.03, 37.02], [-4.91, -3.43, 36.63], [-3.35, 1.14, 35.87], [-3.28, -1.5, 35.49], [-7.37, -3.6, 35.01], [-4.73, -0.47, 34.95], [-5.17, -3.78, 34.7], [-5.46, 4.1, 34.46], [-2.97, -3.96, 34.4], [-1.5, 0.66, 33.92], [-1.43, -1.98, 33.54], [-5.43, -4.14, 32.78], [-8.07, -4.52, 32.39], [-3.84, -2.19, 31.97], [-1.23, 0.97, 31.83], [-1.66, -2.33, 31.64], [-4.83, -3.38, 31.38], [-2.23, -0.26, 31.33], [-3.57, -4.62, 30.82], [-6.2, -5.03, 30.46], [-4.58, -0.33, 29.77], [-4.52, -3.01, 29.38], [-3.18, 1.64, 28.47], [-6.01, -2.11, 28.75], [-6.6, -5.4, 28.57], [-1.37, -2.13, 28.22], [-4.42, -5.35, 28.07], [-2.81, -0.83, 27.75], [-2.7, -3.41, 27.48]], "relaxed_positions_A": [[-4.57, 0.0, 6.85], [-6.13, 1.3, 6.84], [-3.0, -1.29, 6.81], [-1.86, -2.24, 9.85], [-3.42, -0.95, 9.83], [-5.71, 0.95, 9.84], [-4.56, 0.0, 12.82], [-6.12, 1.29, 12.82], [-3.0, -1.29, 12.82], [-1.85, -2.24, 15.73], [-3.41, -0.95, 15.73], [-5.71, 0.95, 15.73], [-4.56, 0.0, 18.64], [-6.12, 1.29, 18.64], [-3.0, -1.29, 18.64], [-1.83, -2.19, 21.64], [-3.39, -0.92, 21.63], [-5.7, 0.99, 21.64], [-3.72, -4.46, 24.61], [-6.13, 1.31, 24.58], [-2.97, -1.17, 24.54], [-0.0, 0.0, 6.85], [-1.57, 1.3, 6.84], [-3.86, 3.19, 6.81], [-2.71, 2.24, 9.85], [-4.28, 3.54, 9.83], [-1.15, 0.95, 9.84], [0.0, 0.0, 12.82], [-1.56, 1.29, 12.82], [-6.71, -5.77, 12.82], [-2.71, 2.24, 15.73], [-4.27, 3.53, 15.73], [-1.15, 0.95, 15.73], [0.0, 0.0, 18.64], [-1.56, 1.29, 18.64], [-3.86, 3.19, 18.64], [-5.56, -6.69, 21.59], [-7.1, -5.41, 21.43], [-4.01, -7.97, 21.77], [-4.56, 0.05, 24.55], [-3.91, -7.65, 26.41], [-4.08, 3.34, 24.23], [-3.71, -4.48, 6.85], [-5.27, -3.19, 6.84], [-2.15, -5.77, 6.81], [-6.42, -2.24, 9.85], [-2.57, -5.43, 9.83], [-4.85, -3.53, 9.84], [-3.71, -4.48, 12.82], [-5.27, -3.19, 12.82], [-2.15, -5.77, 12.82], [-6.42, -2.24, 15.73], [-2.56, -5.43, 15.73], [-4.86, -3.53, 15.73], [-3.71, -4.48, 18.64], [-5.27, -3.19, 18.64], [-2.15, -5.77, 18.64], [-6.42, -2.24, 21.65], [-2.54, -5.43, 21.64], [-4.86, -3.51, 21.63], [-8.12, -4.41, 25.27], [-5.26, -3.17, 24.59], [-2.2, -5.78, 24.62], [-5.5, 1.12, 45.01], [-5.32, -1.52, 44.84], [-4.1, 3.33, 44.45], [-6.75, -0.25, 44.29], [-6.93, -3.65, 43.89], [-4.92, 2.08, 43.76], [-2.25, -6.26, 44.09], [-3.66, 0.83, 43.17], [-6.4, 0.26, 42.75], [-4.87, -6.2, 42.05], [-4.68, 2.34, 41.68], [-3.3, -4.29, 41.16], [-0.71, -1.13, 41.13], [-6.57, 0.05, 40.84], [-7.02, -3.26, 40.62], [-4.4, -0.1, 40.56], [-3.04, -6.72, 40.09], [-2.82, 1.84, 39.71], [-6.82, -0.31, 38.95], [-6.75, -2.95, 38.57], [-5.28, 1.67, 38.09], [-2.79, -6.4, 38.03], [-3.08, 1.49, 37.78], [-6.23, 0.41, 37.54], [-3.74, -7.66, 37.48], [-4.97, -0.79, 37.0], [-2.2, -5.67, 36.62], [-0.63, -1.11, 35.86], [-5.98, 0.73, 35.47], [-4.66, -5.85, 35.0], [-2.02, -2.71, 34.94], [-2.46, -6.03, 34.69], [-2.75, 1.86, 34.44], [-5.68, -1.73, 34.38], [-4.2, 2.89, 33.9], [-4.14, 0.25, 33.52], [-2.72, -6.38, 32.76], [-5.35, -6.79, 32.38], [-6.54, 0.03, 31.9], [-3.93, 3.21, 31.86], [-4.38, -0.09, 31.64], [-2.13, -5.65, 31.34], [-4.93, 2.0, 31.32], [-6.27, -2.39, 30.8], [-3.55, -7.32, 30.37], [-1.78, -2.65, 29.73], [-1.94, -5.43, 29.26], [-0.43, -0.67, 28.43], [-3.35, -4.33, 28.74], [-4.08, -7.74, 28.5], [-4.13, 0.13, 28.22], [-6.81, -3.42, 28.05], [-5.55, 1.34, 27.6], [-5.39, -1.24, 27.46], [-2.79, -1.12, 45.01], [-2.61, -3.76, 44.84], [-1.39, 1.09, 44.45], [-4.04, -2.49, 44.29], [-4.22, -5.89, 43.89], [-2.22, -0.16, 43.76], [-4.96, -4.02, 44.09], [-0.96, -1.41, 43.17], [-3.69, -1.98, 42.75], [-7.58, -3.96, 42.05], [-1.97, 0.1, 41.68], [-6.01, -2.05, 41.16], [-3.42, 1.11, 41.13], [-3.86, -2.19, 40.84], [-4.31, -5.5, 40.62], [-1.7, -2.34, 40.56], [-5.75, -4.48, 40.09], [-5.53, 4.08, 39.71], [-4.11, -2.55, 38.95], [-4.05, -5.19, 38.57], [-2.57, -0.57, 38.09], [-5.5, -4.16, 38.03], [-0.37, -0.75, 37.78], [-3.52, -1.83, 37.54], [-6.45, -5.42, 37.48], [-2.26, -3.03, 37.0], [-4.91, -3.43, 36.62], [-3.34, 1.13, 35.86], [-3.28, -1.51, 35.47], [-7.36, -3.61, 35.0], [-4.73, -0.47, 34.94], [-5.16, -3.79, 34.69], [-5.46, 4.1, 34.44], [-2.97, -3.97, 34.38], [-1.49, 0.65, 33.9], [-1.43, -1.99, 33.52], [-5.43, -4.14, 32.76], [-8.07, -4.54, 32.38], [-3.83, -2.2, 31.93], [-1.23, 0.96, 31.82], [-1.66, -2.33, 31.63], [-4.82, -3.39, 31.36], [-2.24, -0.26, 31.31], [-3.56, -4.62, 30.8], [-6.19, -5.04, 30.45], [-4.58, -0.35, 29.74], [-4.54, -3.04, 29.35], [-3.21, 1.63, 28.43], [-6.02, -2.13, 28.73], [-6.63, -5.41, 28.57], [-1.39, -2.14, 28.2], [-4.4, -5.41, 28.08], [-2.83, -0.85, 27.7], [-2.71, -3.44, 27.46]], "largest_force_eV_per_A": 0.057}, "notes_on_the_results": {"warnings": ["The joined cell has rearranged, moving an atom of F in XeF₂ by 2.0 Å, and another search could end elsewhere.", "XeF₂ relaxed to a volume 9% under that of the measured structure from which it started."]}, "run_times": ["structure search with the learned potential PET-MAD and D3 (171 atoms): 626 s on 16 vCPUs (AMD EPYC).", "r²SCAN+rVV10 potentials and edges of a bulk crystal in our DFT code, 2 runs (3 to 9 atoms): 5 to 8 s each on 16 vCPUs (AMD EPYC).", "HSE06 band edges of a bulk crystal in our DFT code, 2 runs (3 to 9 atoms): 7 to 9 s each on 16 vCPUs (AMD EPYC).", "r²SCAN+rVV10 relaxation of a slab in our DFT code, 3 runs (63 to 171 atoms): 131 to 780 s each on 16 vCPUs (Intel Xeon).", "r²SCAN+rVV10 single point of a slab in our DFT code, 3 runs (63 to 171 atoms): 86 to 448 s each on 16 vCPUs (Intel Xeon)."]}